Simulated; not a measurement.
{"material": "amorphous Si₄₇Te₂₇Se₂₆", "nominal_atomic_percent": {"Se": 26.0, "Si": 47.0, "Te": 27.0}, "how_its_cells_were_made": "A learned potential (a NEP) cooled 6 melts of about 100 atoms (starting temperature 1200 K) at 0.7 K/ps, under 0.3 GPa, and another, PET-MAD, annealed them. VASP, in r²SCAN+rVV10 without spin, then relaxed each glass's atoms and volume at 0 K. The melts were cooled under a load, which was chosen to bring six trial glasses near their measured densities. So fast a quench leaves more disorder than a real glass has, and the composition may really crystallise or unmix.", "cell": "Number 1 of 6. One cell's values scatter about the glass's.", "atoms_in_the_cell": {"Se": 26, "Si": 47, "Te": 27}, "structure": {"method": "A learned potential's quench, last relaxed in r²SCAN+rVV10 by our DFT code.", "cubic_cell_side_angstrom": 14.341, "positions_angstrom": {"Se": [[9.42, 2.64, 13.16], [12.29, 0.42, 0.45], [6.89, 7.48, 4.4], [1.38, 13.48, 1.42], [12.56, 5.42, 8.46], [4.75, 10.27, 9.13], [3.07, 6.91, 4.92], [1.58, 7.52, 8.41], [9.04, 14.0, 10.92], [13.04, 13.18, 4.54], [8.11, 4.53, 6.29], [0.77, 9.65, 2.43], [4.24, 11.3, 2.49], [13.9, 6.24, 3.66], [10.43, 6.35, 3.94], [0.8, 4.26, 6.34], [11.13, 10.12, 3.97], [0.3, 2.17, 2.95], [4.53, 13.46, 7.55], [11.03, 3.21, 2.28], [4.27, 3.59, 13.47], [7.82, 0.55, 7.45], [2.52, 14.12, 4.62], [4.39, 7.57, 11.69], [6.44, 0.84, 0.34], [8.29, 8.86, 1.26]], "Si": [[3.3, 6.53, 7.21], [4.89, 9.82, 11.36], [7.14, 10.11, 12.12], [3.09, 11.26, 12.0], [0.07, 12.08, 12.88], [1.51, 2.08, 10.78], [13.79, 0.04, 13.03], [11.0, 5.77, 13.81], [13.98, 1.52, 9.45], [6.85, 0.28, 10.82], [13.65, 7.77, 5.44], [1.72, 10.63, 13.72], [6.28, 4.72, 13.62], [3.6, 12.06, 4.56], [1.94, 3.8, 2.62], [9.74, 4.12, 0.57], [12.99, 2.44, 1.29], [5.85, 5.21, 5.72], [2.16, 11.25, 1.57], [6.81, 11.2, 8.65], [2.81, 4.29, 7.61], [7.08, 7.11, 2.12], [1.51, 5.35, 4.34], [7.85, 8.25, 13.41], [2.6, 0.38, 14.18], [11.34, 8.14, 5.13], [4.1, 2.73, 2.66], [12.46, 3.06, 8.3], [5.97, 13.84, 12.86], [7.82, 3.9, 12.07], [12.85, 10.99, 5.24], [12.77, 8.86, 13.31], [12.75, 14.3, 6.52], [5.55, 12.59, 5.7], [8.76, 6.5, 5.46], [7.54, 4.92, 1.28], [6.49, 13.53, 8.74], [9.63, 0.53, 8.86], [4.38, 1.77, 0.56], [3.68, 13.5, 12.48], [0.39, 9.77, 4.71], [4.24, 1.26, 4.5], [5.79, 7.0, 13.41], [14.28, 6.35, 7.25], [1.01, 1.76, 13.05], [14.19, 3.59, 14.0], [9.67, 7.09, 12.39]], "Te": [[11.9, 7.57, 0.94], [1.01, 11.63, 10.52], [9.8, 8.11, 7.11], [8.49, 5.86, 10.56], [6.55, 2.73, 10.26], [12.78, 4.73, 12.26], [12.21, 11.24, 13.8], [4.69, 7.43, 1.32], [8.6, 10.13, 10.05], [11.96, 2.27, 5.93], [10.19, 2.95, 9.35], [3.37, 0.46, 10.34], [12.95, 10.13, 7.56], [11.06, 13.01, 7.89], [7.28, 10.83, 6.19], [4.57, 2.63, 6.82], [0.89, 8.36, 12.98], [6.44, 0.1, 4.21], [7.22, 11.9, 13.86], [5.62, 6.8, 7.92], [11.53, 8.28, 11.17], [2.28, 4.39, 10.1], [0.68, 0.17, 7.61], [6.49, 3.57, 3.15], [1.35, 5.31, 0.68], [2.32, 10.55, 6.12], [12.51, 0.03, 10.88]]}}, "density": {"method": "The volume that VASP's r²SCAN+rVV10 gave after the learned potential's quench.", "known_error": "It was about 4% under the measured density in 32 chalcogenide glasses and films.", "g_per_cm3": 3.84}, "thermal_conductivity": {"method": "Calculated by the harmonic theory of Allen and Feldman, in r²SCAN+rVV10 without spin, by our plane-wave PAW DFT code. That relaxed the cell's atoms again at its volume, to 0.003 eV/Å, and found its force constants by perturbation theory, at 300 eV and Γ. They were interpolated to 4×4×4 wavevectors, with the long-ranged forces of the Born charges. A mode's diffusivity sums its couplings to the others by the heat flux, and we gave that sum's delta function a Gaussian's standard deviation of 0.51 meV, which is four spacings of the lower half of the modes. The modes have Bose–Einstein statistics, and the structure is frozen at every temperature. Anharmonicity, the long free paths of sound waves, any electrons' heat and a film's interfaces are left out.", "known_error": "It usually reads low, and it failed its check on changes. For about 35 chalcogenide glasses and films at room temperature, it gave a median of about 0.75 of the measured value, and 0.6 to 1.15 for eight in ten. Most bulk selenides read about 0.7, as did Ge₂Sb₂Te₅, the best-measured film, while one laboratory's films and two Te-rich glasses mostly read high. It followed the changes among bulk Ge–Ga–Se glasses, but among like tellurides it did worse than assuming none. Other temperatures are unchecked, and many such glasses soften or crystallise below 600 K.", "at_300_k_w_per_m_k": 0.159, "along_x_y_and_z_at_300_k_w_per_m_k": [0.16, 0.172, 0.147], "by_temperature_w_per_m_k": {"100 K": 0.132, "150 K": 0.145, "200 K": 0.153, "250 K": 0.157, "300 K": 0.159, "400 K": 0.162, "500 K": 0.164, "600 K": 0.165}}, "dielectric_response": {"method": "Perturbation theory in r²SCAN+rVV10 by our DFT code, on one shifted k-point, with the ions' part from the harmonic modes at Γ. One soft mode can dominate that part in a cell.", "known_error": "These weren't checked against measurements, and defect levels in a quenched cell's gap can inflate them. In 99 chalcogenide cells the electronic constant was a median 6% above that of a method in VASP, and the static one 9%.", "electronic_dielectric_constant": 7.86, "static_dielectric_constant": 10.0, "mean_born_charges_e": {"Se": -1.48, "Si": 1.38, "Te": -0.98}}, "run_times": ["r²SCAN+rVV10 relaxation, perturbation theory with a field and Allen–Feldman sums in our DFT code (100 atoms): 662 s on 16 vCPUs (AMD EPYC)."]}